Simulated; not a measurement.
{"formula": "CaMnCoP2", "space_group": "I-4m2", "property": "optical response and colour of a metal", "method": {"name": "r²SCAN", "program": "dft", "known_error": "In our tests on 21 metals, its reflectance near 633 nm missed the measured one by 4 percentage points in the median, but by 19 to 28 in copper, TiN and AuAl₂, and in an earlier test by 38 in VN."}, "notes": ["The spectrum is that of independent particles, without local fields or spin–orbit coupling. The free electrons' damping isn't calculated, but taken as 0.1 eV. The transitions between bands are smeared by 0.1 eV, and their lifetimes, which would smooth peaks and dips, are left out.", "A reflectance is a flat surface's at normal incidence, and the colour is that of its mirror reflection in daylight. They and ε are means over polarisations. The film is free-standing and has that mean ε, and the sunlight is AM1.5G. The sphere is far smaller than the wavelength, and a value for a range is a mean over photon energy. The dip is the lowest clear local minimum from 390 to 750 nm, and its place is only rough.", "These are the figures of the magnetic order that is given, and can change much with that order. The plasma energy and colour can be far off if the moments are false.", "The lowest plasmon is taken as the first energy at which ε₁ rises through zero with an ε₂ under 2, or under 5 if that zero is sharp. The strongest peak of energy loss can lie far higher. Over 8 eV ε₁ often grazes zero, so the plasmon can be many eV wide, and another zero could have counted. Its energy hasn't been tested against measurement.", "The remaining notes are on the crystal's structure and ground state.", "r²SCAN puts the magnetic metals Cr, Fe and Co too low in energy beside many of their compounds, so one that has been made can seem unstable, most of all where that element is among its competing phases.", "r²SCAN can give a metal moments that are too large, or that the real one lacks, and can choose the wrong order."], "structure": {"cell": {"a": 3.782, "c": 11.282}, "sites": [["Ca", "2a", 0, 0, 0], ["Mn", "2c", 0, 0.5, 0.25], ["Co", "2d", 0, 0.5, 0.75], ["P", "4e", 0, 0, 0.362]], "relaxed_in": "r²SCAN", "starting_structure": "a calculated one from the Open Quantum Materials Database"}, "values": {"unscreened_plasma_energy_of_free_electrons_eV": 2.9, "least_unscreened_plasma_energy_over_polarisations_eV": 2.82, "polarisation_of_plasmon_and_onset": "none, as they are those of the mean ε", "lowest_plasmon_eV": 18.19, "interband_onset_eV": null, "reflectance_percent": {"450 nm": 37, "550 nm": 44, "633 nm": 47, "650 nm": 47}, "permittivity_at_633_nm": {"ε1": 2.3, "ε2": 15}, "dip_in_reflectance": {"wavelength_nm": 480, "reflectance_percent": 34}, "interband_ε2": {"0.5 eV": 34, "0.75 eV": 25, "1 eV": 20, "1.25 eV": 17, "1.5 eV": 17, "2 eV": 15, "3 eV": 9.7, "5 eV": 8.0}, "colour_CIELAB": {"L*": 72, "a*": 3, "b*": 8, "C*": 9}, "sunlight_absorbed_by_an_opaque_piece_percent": 53, "daylight_through_a_10_nm_film_percent": 36, "width_of_hyperbolic_range_eV": 0.0, "absorption_of_a_small_sphere_in_water_um2_per_um3": {"400 to 700 nm": 18, "700 to 1350 nm": 6.9}, "mean_interband_ε2_from_800_to_2500_nm": 22}, "ground_state": {"method": "r²SCAN", "program": "dft", "energy_above_hull_meV_per_atom": 99, "magnetic_order": "ferrimagnetic"}, "notes_on_the_results": {"notes": ["The free electrons' plasma energy is 2.90 eV (2.9 across c and 2.8 along c). The mean ε₁ first rises through zero at 0.43 eV, but with an ε₂ of 37 that is too damped to count as a plasmon. The lowest zero that is sharp, or has little loss, is the plasmon at 18.19 eV. By axis, the lowest plasmons are: none under 8 eV (a zero at 0.47 eV is too damped) across c and 7.46 eV (a zero at 0.38 eV is too damped) along c.", "Up to 8 eV, the mean ε₂ of the transitions between bands has local peaks of 37 at 0.6 eV and 9.1 at 5.2 eV. It is already over 1 at 0.3 eV, the lowest energy that is looked at, so no onset is given. A clear window, in which it stays under 1 just above the plasmon, is looked for only where the plasmon lies under 5 eV.", "At 633 nm, depending on the polarisation, it reflects 49% across c and 43% along c, a contrast of 6 points.", "Between 0.5 and 5 eV, a small sphere of it in water absorbs with its most prominent peak at 2.52 eV, where its cross-section for each volume is 22 μm² per μm³ and ε is 1.2 + 8.9i for the polarisation that absorbs most. By 5 eV that cross-section has risen further, to 44. The sphere's plasmon needs ε₁ near −3.5 and a small ε₂.", "From 6.49 eV to 7.46 eV, ε₁ is negative for one polarisation and positive for another, and that is the widest of several such stretches. But to count as hyperbolic it has to be larger in size than ε₂ in both, and no such range is 0.05 eV wide. Within that stretch it comes nearest at 7.23 eV, where ε is 1.2 + 4.3i across c and −0.97 + 3.7i along c."]}, "run_times": {"this_property": ["r²SCAN single point with independent-particle optics (5 atoms, 972 k-points, 40 empty bands, spin-polarised): 20 min on 4 vCPUs (AMD EPYC)."]}}